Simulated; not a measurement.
{"film": "Mo5Si3", "face": "Mo₅Si₃(110)", "precursor": "MoCl4", "co_reactants": ["SiH3CH3"], "about": "A calculated cycle of thermal atomic layer deposition (ALD), in growth on one face of the film itself, so it says nothing of nucleation on another material. Its values are calculated, and use a measurement only where they say so. The precursor and the process may never have been tried, and volatility wasn't calculated. * marks an adsorbed species, (g) a gas and (s) a solid. Formulas show which atoms are joined, and no multiple bonds.", "caveat": "In rev-vdW-DF2's tests of this slab with Cl, CO and an adatom, a finer k-mesh than the energies' moved an energy of adsorption by up to 0.01 eV (0.7%), a wider cell (where the site was the same) by 0.010 eV (0.5%), and more held layers by 0.11 eV (5.8%), where the percentages are of those energies' mean size.", "series": ["Thermal ALD on Mo₅Si₃(110) with SiH3CH3, in which the metal's precursor changes", "Thermal ALD on Mo₅Si₃(110) from MoCl4, in which the co-reactant changes", "Thermal ALD from MoCl4 and SiH3CH3, in which the film or its face changes"], "conditions": "Single MoCl4 units are in equilibrium with larger molecules, which are taken to land as such units with no barrier.", "method": {"slab": "The slab was cut from the crystal at rev-vdW-DF2's lattice (a = 9.661, c = 4.905 Å), and is 6.8 Å thick, with its lowest 39% of atoms held and Si outermost. In rev-vdW-DF2 it had the lowest surface energy of 18 endings of 3 low-index faces that aren't polar, each in its smallest cell, at chemical potentials midway between those of the film's equilibria with its two neighbouring solids.", "dft": "Plane-wave PAW DFT in our DFT code. Each adsorbed fragment and each step was calculated alone on a slab about 11 to 14 Å wide. Learned potentials proposed poses and paths, and rev-vdW-DF2 gave the structures and the adsorbates' harmonic vibrations. r²SCAN+rVV10, optB88-vdW and RPBE are single points on those. optB88-vdW is close kin to rev-vdW-DF2, so their agreement shows little. RPBE has no dispersion, and can leave a molecule unbound on those structures, which acts as a false barrier to its landing, so its kinetics means little for bulky precursors.", "network": "The steps were listed by rule: the loss of each ligand, the scissions of small fragments, chosen transfers of H and of ligands, and the ways to volatile products. A step outside that list may be faster. A metal complex or silane that any of our cycles doses is taken only in the pose in which it lands, even where a step makes it on the face. Some have a form that is lower by 0.2 to about 2 eV, so such a step can be far too slow. No step here joins C* to C2*, which can matter. ", "rates": "Harmonic transition-state theory, on the adsorbates' own modes less a saddle's lowest, with those under 50 cm⁻¹ raised to that, and ideal gases with their full entropy. There's no tunnelling, and equivalent paths count once. Diffusion and a molecule's landing in its adsorbed state are assumed to have no barrier. An atom joins or leaves a solid, with no barrier, as a bare adatom. On a flat face a lone one usually lies well above the solid, so the last ligand may leave more easily at a real step or island. A metal atom can also do so with one of the face's O, as at a kink, and in a further run with one halogen. Either can give etching, which may or may not be real. Where DFT's layers of a compound film's own elements, or of Al or Zn, gather into islands, atoms also pass straight between those and the solids, which can speed etching as well as growth, though a step's values are a lone adatom's. Other atoms first have to leave theirs.", "simulation": "Our own mean-field rate equations, with 15 sites a nm² and nothing fitted to measurements, ran from the clean face for up to 100 cycles. Residues can go on building up for thousands, so even a growth that isn't marked as still changing may later fall, or stop. By-products never return, one with a metal, Si or B but no C or H leaves no faster than its vapour pressure in that functional allows (where it isn't also a reactant, and the calculated solids and 100 Pa of O2 can make it up; RPBE's is often many powers of ten above the others', and can give false etching), and the face keeps its structure. In a cycle, residues stay on top and block the face, and a solid that their chemical potentials favour is only noted. The precursor was also run by itself, on the steps that all its cycles on this face share, and once more with its metal's carbides, nitrides, oxides and phosphides free to grow and one atomic layer of the film within reach. Any carbon of its own can also become graphite, with no barrier, in a third such run, and in no other. In those three its own O, and its N except on a nitride, are crowded as its other fragments are. No other solid has a surface of its own, so the model can miss the growth of an oxide that ends a real window. The cycles ended sooner only where they repeated exactly, or were very slow to integrate. Any others are marked as still changing if their deposit varied by over 5% plus 0.005 atoms a nm² in the last 30, unless they swing. A swing's mean can depend on the time steps. The metal and each calculated compound of the film's two elements can grow, with no barrier to nucleation or to mixing, though a bare metal atom reaches a compound only through its pure solid, and one atomic layer of the earlier film can react in each cycle, or in the whole of a reactant's run by itself. Many windows rest on that depth. Si or B that nothing takes up stays adsorbed, so its dose limits itself by assumption. Bare foreign adatoms that are under 1e-20 a site name no solid, unless the face also holds islands of them, or bare carbon chains.", "crowding": "A fragment's binding weakens as in DFT's layers of it, or of one with the same two or more atoms other than H, and steeply beyond the densest, which a small cell can make too sharp for a large ligand. Any other, and NH3, is raised by the layer's spreading pressure times its van der Waals footprint, and if it's volatile by at most its binding. Any attraction in DFT's layers is left out, unless single atoms gather into islands. A gas with a calculated vapour pressure counts as volatile above 1e-4 Pa, a sharp switch that can itself start or stop the growth. Only this cycle's own layers lend their curves, so another cycle on this face may crowd the same fragment differently. A molecule that may lie on top of the layer takes almost no room, so one that evaporates slowly can pile up past a layer. A metal complex's saddle is raised as its reactants are, and any other by the mean of its two sides. There are no hydrogen bonds between unlike species, so NH3 and H2O are hindered too much. In 5678 of our rev-vdW-DF2 calculations of a fragment or a saddle in a layer of another, made after this rule was chosen, the mean rise was 0.52 eV, and 0.80 eV by this rule, whose mean error was 0.50 eV (77% of the rises' mean size). 40% of those layers were of O, CO, Cl or F, and 75% on pure metals. A full layer can jam, since a step's products need their whole size in it, which can give a false lack of growth. Growth can be very sensitive to those sizes: making one residue 7% smaller cut one cycle's a hundredfold, and giving fragments that differ only in H their own sizes, in place of one, moved some onsets by over 200 K, in several functionals alike. The model also assumes that H crowds only H, that bare metal atoms crowd only each other, that a co-reactant's own O, N, halogen, Si, B, Al or Zn species crowd only each other (but for O beside a halide or oxide precursor), and that all the rest crowd each other. In DFT's layers those groups do crowd each other. The assumption stands in for a real layer's defects and for reactions on top of it, so the groups' amounts can add up to more than a real face holds. One further run has a single group."}, "checks_against_measurements": ["This model missed our pass mark against published processes (70% of each outcome right, and temperatures within 50 K, better than guessing their median and 75% in order). So did an earlier version, whose cases guided its changes. It ran at its own doses, on flat faces, and is fitted to no case, but wasn't built blind to any. Growth counted, self-limited or not, at any temperature that the paper tried, unless one foreign solid stayed favoured. The figures are rev-vdW-DF2's. Its new cases are too few for a pass. Of 6 processes that grew the metal, it grew it in 3, but all of those are just old cases with one more dose. In 6 that grew an oxide or a nitride, it grew no metal, but nothing else either. For 7 precursors, its temperatures of decomposition were a mean 219 K from the published ones (42% of the absolute temperature; +162 K with its sign), or 120 K (23%; +40 K) if their carbon can become graphite, against 85 K for guessing their median. Many of the published ones are only upper bounds, and one is disputed. On the old cases, which are no test of the changes, it grew the metal in 19 of the 24 that did (RPBE in 4, and rev-vdW-DF2 in 2 if every adsorbate crowds every other), and wrongly in 3 of the 11 that didn't. It was off by 78 K (16%; +58 K) in 18 lowest reported temperatures of growth, against 47 K for guessing, and by 267 K (50%; +255 K) in 8 of decomposition, or 126 K (24%; +37 K) with graphite, against 86 K. Temperatures outside 50 to 650 °C count as those ends, and without graphite 9 of the 15 precursors didn't decompose below 650 °C. Most of the processes that grew the metal burn the ligands of Ru, Rh or Ir, and none confirms the model's growth from a chloride, or of a silicide or an aluminide.", "The model also missed our pass mark on published processes for Co, Cu, Ni, Pt, W and four nitrides, with no silicide or aluminide among them. They were listed beforehand, but the model was then changed after runs on closely related cycles, and a few weren't calculated. In rev-vdW-DF2 it grew the metal in 13 of 15 that did (7 if every adsorbate crowds every other, and 4 in RPBE), though two of those were only a Cu precursor's own decomposition. The count stayed at 13 until more of nitrogen's steps were added, which made it 14, but that came after these results had been seen, so the gain is no test. It grew the metal in just 2 of 12 more that had been set aside as poorer tests. It grew a conducting nitride in 2 of 10 that did, and only from 450 °C. Of 28 that gave an oxide, another nitride or nothing, it wrongly grew the conductor in 11 (4 with that crowding), and nothing in 14. With O₂ or O₃ as the only co-reactant, all 12 processes of Co, Cu, Ni and W really gave oxides, but it gave the metal in 7. It was off by a mean 122 K (23% of the absolute temperature; +89 K with its sign) in 11 lowest reported temperatures of growth, most of all on the nitrides, against 79 K for guessing their median. In 11 temperatures of decomposition, many only bounds and none on Cu or Ni, it was off by 264 K (51%; +264 K), or 135 K (26%; +84 K) with graphite, against 66 K. Those figures count as 650 °C the 2 that didn't grow below that, and the 7 that didn't decompose (1 with graphite).", "Against the tabulated enthalpies of 26 whole reactions of 12 precursors (halides, carbonyls and RuO₄), for each molecule of precursor, the mean absolute error was 1.57 eV (47% of the mean size) in rev-vdW-DF2, 1.59 (47%) in r²SCAN+rVV10, 1.94 (57%) in optB88-vdW and 1.76 (52%) in RPBE. Every one was too far uphill in every method, so the methods' spread doesn't show this error. VASP repeated three of them in all but RPBE, and was a further 0.05 to 0.36 eV uphill (2% to 13% of the error). In rev-vdW-DF2, 93 differences between them of over 0.3 eV (5.1 on average) were 15% off, and 95% had the right sign. So rev-vdW-DF2 missed our pass mark (0.5 eV and 15%). For 3 that burn two precursors' ligands, the mean absolute error was 5.53 eV (8.9% of the mean size) in rev-vdW-DF2, 4.46 (7.1%) in r²SCAN+rVV10, 5.67 (9.1%) in optB88-vdW and 4.88 (7.8%) in RPBE. So rev-vdW-DF2 missed our pass mark (the same).", "Against 15 barriers of small molecules on Ru, Rh, Ir and NiAl, derived from measurements (three are those of functionals that match molecular beams, one of them RPBE), the mean absolute error was 0.41 eV (46% of the mean size) in rev-vdW-DF2, 0.50 (55%) in r²SCAN+rVV10, 0.35 (39%) in optB88-vdW and 0.16 (18%) in RPBE. On average rev-vdW-DF2 put the 7 from the gas 0.56 eV (77%) too low, the 5 splittings on the surface 0.29 eV (31%) too low and the 3 recombinations 0.28 eV (22%) too high. In rev-vdW-DF2, 29 differences between them of over 0.2 eV (0.87 on average) were 58% off, and 86% had the right sign. So rev-vdW-DF2 missed our pass mark (0.2 eV and 25%, with differences under 50% off and 85% right in sign). RPBE met it. Trends between faces are barely tested. No measured case had a halogen, a precursor or a large ligand, or was on Mo or a silicide.", "Against 9 binding energies of H, O and small molecules on Ru, Rh and Ir, derived from measurements, the mean absolute error was 0.33 eV (29% of the mean size) in rev-vdW-DF2, 0.49 (43%) in r²SCAN+rVV10, 0.33 (29%) in optB88-vdW and 0.29 (25%) in RPBE. In rev-vdW-DF2, all of them were too strong. RPBE's error is mostly that of NH₃ and two alkanes, which it binds too weakly or not at all. So rev-vdW-DF2 missed our pass mark (0.2 eV and 25%, with differences under 50% off and 85% right in sign). Trends between faces are barely tested. No measured case had a halogen, a precursor or a large ligand, or was on Mo or a compound."], "this_network": {"fragments": 48, "steps": {"with a saddle": 69, "with an estimated top": 4, "dropped, since a fragment of theirs falls apart by itself": 1}, "layers": 12}, "how_steps_are_given": "All are for the bare face, and count from reactants that lie apart, so crowding changes them. A rate is the constant times each reactant's coverage, and a landing's is for one site at its dose's pressure. The lists of fastest steps rank only scissions, chosen transfers and desorption, and not additions or most other reverse steps, which may be faster.", "cycle": {"simulation": "rev-vdW-DF2's at 375 °C", "outcome": "self-limited growth, off the film's composition", "its last cycle's balance for each Mo atom, to two figures, without traces but with side reactions, which an endless supply of gas can make huge": "1.2 MoCl4(g) + 4.1 SiH3CH3(g) → MoSi2(s) + 0.19 MoCl3(g) + 0.1 SiH2Cl2(g) + 2 SiCl2(g) + 2 C2H2(g) + 10 H2(g)", "route": "One closed route along that cycle's net flows, for one unit of MoSi2. Others run beside it, so its net reaction needn't be the balance.", "net": {"reaction": "MoCl4(g) + 4 SiH3CH3(g) → MoSi2(s) + 2 SiCl2(g) + 2 C2H2(g) + 10 H2(g)", "electronic energy, and free energy at 200, 300 and 400 °C with each gas at 1 bar, in eV": {"rev-vdW-DF2": [6.29, 0.18, -0.86, -1.92], "r²SCAN+rVV10": [7.95, 1.83, 0.8, -0.26], "optB88-vdW": [6.81, 0.7, -0.34, -1.4], "RPBE": [6.91, 0.79, -0.24, -1.3]}, "by_other_methods": {"about": "Enthalpy at 298 K, partly from measurement. The gases and the solid's free atoms are in each method, in Gaussians, with rev-vdW-DF2's vibrations. It has no spin–orbit coupling, whose lowering of a heavy atom would put deposition further downhill. No rate or simulation uses it. Against the tabulated enthalpies of 12 reductions of gaseous halides and oxides by H₂, the mean absolute error was 0.46 eV (20% of the mean size) in ωB97M-V, 0.55 (23%) in ωB97M(2) and 0.35 (15%) in CCSD(T). So ωB97M-V missed our pass mark (0.5 eV and 15%). On the 26 reactions by which the slabs' methods were checked, the mean absolute error was 0.72 eV (21% of the mean size) in ωB97M-V, 0.85 (25%) in ωB97M(2) and 0.32 (9.4%) in CCSD(T). On the 3 that burn ligands, the mean absolute error was 1.68 eV (2.7% of the mean size) in ωB97M-V, 1.68 (2.7%) in ωB97M(2) and 0.32 (2.1%) in CCSD(T) (on the 1 that gave a value). No scored case had Rh or Ir.", "enthalpy_at_25_°C_eV": {"CCSD(T)": 4.47, "ωB97M-V": 4.91, "ωB97M(2)": 5.16}}}, "doses": [{"dose": "MoCl4", "sum": "MoCl4(g) + 4 Si* → MoSi2(s) + 2 SiCl2(g)", "steps": [{"step": "MoCl4(g) → MoCl4*", "rev-vdW-DF2": [-3.63, 0.0, 3.7, 3.7, 3.6], "r²SCAN+rVV10": [-3.53, 0.0, 3.7, 3.7, 3.6], "optB88-vdW": [-3.48, 0.0, 3.7, 3.7, 3.6], "RPBE": [-1.77, 0.0, 3.7, 3.7, 3.6]}, {"step": "MoCl4* → MoCl3* + Cl*, with no saddle by assumption", "note": "Many starts of MoCl4* fell apart as they relaxed on the learned potential PET-MAD, so the simulation lets it split and rejoin with no saddle, beside any path that has one. DFT didn't test that.", "reaction_energy_eV": {"rev-vdW-DF2": -1.36, "r²SCAN+rVV10": -1.41, "optB88-vdW": -1.38, "RPBE": -1.33}}, {"step": "MoCl3* → MoCl2* + Cl*", "rev-vdW-DF2": [-0.23, 0.62, 5.7, 6.8, 7.6], "r²SCAN+rVV10": [-0.28, 0.63, 5.5, 6.7, 7.5], "optB88-vdW": [-0.21, 0.65, 5.3, 6.5, 7.4], "RPBE": [-0.06, 0.66, 5.2, 6.4, 7.3], "bonds_at_the_saddle": "Mo–Cl 3.94 Å", "log10_prefactor": 12.3}, {"step": "MoCl2* → MoCl* + Cl*", "rev-vdW-DF2": [0.26, 1.24, 0.5, 2.8, 4.4], "r²SCAN+rVV10": [0.31, 1.38, -1.1, 1.5, 3.3], "optB88-vdW": [0.2, 1.19, 1.0, 3.2, 4.7], "RPBE": [-0.13, 0.89, 4.2, 5.9, 7.0], "bonds_at_the_saddle": "Mo–Cl 3.25 Å", "log10_prefactor": 13.7}, {"step": "MoCl* → Mo* + Cl*", "rev-vdW-DF2": [0.59, 1.43, -3.2, -0.5, 1.4], "r²SCAN+rVV10": [0.63, 1.49, -3.7, -1.0, 1.0], "optB88-vdW": [0.61, 1.47, -3.5, -0.8, 1.1], "RPBE": [0.8, 1.59, -4.8, -1.8, 0.2], "bonds_at_the_saddle": "Mo–Cl 3.58 Å", "log10_prefactor": 12.1}, {"step": "Cl* + Si* → SiCl*", "times": "2", "rev-vdW-DF2": [0.14, 1.08, 1.7, 3.7, 5.1], "r²SCAN+rVV10": [0.13, 1.22, 0.1, 2.4, 4.0], "optB88-vdW": [0.09, 1.03, 2.2, 4.1, 5.4], "RPBE": [-0.01, 0.91, 3.4, 5.1, 6.3], "bonds_at_the_saddle": "Si–Cl 2.17 Å", "log10_prefactor": 13.1}, {"step": "SiCl* + Cl* → SiCl2*", "times": "2", "rev-vdW-DF2": [0.33, 1.11, 1.0, 3.1, 4.5], "r²SCAN+rVV10": [0.36, 1.24, -0.3, 1.9, 3.6], "optB88-vdW": [0.3, 1.1, 1.1, 3.2, 4.6], "RPBE": [0.22, 1.1, 1.1, 3.1, 4.6], "bonds_at_the_saddle": "Si–Cl 3.04 Å", "log10_prefactor": 12.8}, {"step": "SiCl2* → SiCl2(g)", "times": "2", "rev-vdW-DF2": [2.56, 2.56, -9.5, -5.0, -1.8], "r²SCAN+rVV10": [2.89, 2.89, -12.9, -7.8, -4.2], "optB88-vdW": [2.55, 2.55, -9.4, -4.9, -1.7], "RPBE": [1.82, 1.82, -1.6, 1.6, 3.8], "log10_prefactor": 17.6}, {"step": "Mo* → Mo(s)", "reaction_energy_eV": {"rev-vdW-DF2": -1.62, "r²SCAN+rVV10": -1.6, "optB88-vdW": -1.6, "RPBE": -1.41}}, {"step": "1/2 Mo(s) + Si* → 1/2 MoSi2(s)", "times": "2", "reaction_energy_eV": {"rev-vdW-DF2": -0.9, "r²SCAN+rVV10": -0.98, "optB88-vdW": -0.83, "RPBE": -0.88}}]}, {"dose": "SiH3CH3", "sum": "4 SiH3CH3(g) → 2 C2H2(g) + 10 H2(g) + 4 Si*", "steps": [{"step": "SiH3CH3(g) → SiH3CH3*", "times": "4", "rev-vdW-DF2": [-1.25, 0.0, 5.1, 5.0, 5.0], "r²SCAN+rVV10": [-1.38, 0.0, 5.1, 5.0, 5.0], "optB88-vdW": [-1.15, 0.0, 5.1, 5.0, 5.0], "RPBE": [-0.49, 0.0, 5.1, 5.0, 5.0]}, {"step": "SiH3CH3* → SiH2CH3* + H*, with no saddle by assumption", "times": "4", "note": "Many starts of SiH3CH3* fell apart as they relaxed on the learned potential PET-MAD, so the simulation lets it split and rejoin with no saddle, beside any path that has one. DFT didn't test that.", "reaction_energy_eV": {"rev-vdW-DF2": -0.69, "r²SCAN+rVV10": -0.7, "optB88-vdW": -0.73, "RPBE": -0.69}}, {"step": "SiH2CH3* → SiHCH3* + H*", "times": "4", "rev-vdW-DF2": [-0.06, 0.62, 6.7, 7.8, 8.6], "r²SCAN+rVV10": [-0.13, 0.6, 6.9, 8.0, 8.7], "optB88-vdW": [0.02, 0.66, 6.3, 7.4, 8.3], "RPBE": [-0.03, 0.53, 7.6, 8.6, 9.2], "bonds_at_the_saddle": "Si–H 1.83 Å", "log10_prefactor": 13.2}, {"step": "SiHCH3* → SiCH3* + H*", "times": "4", "rev-vdW-DF2": [-0.3, 0.33, 9.7, 10.2, 10.6], "r²SCAN+rVV10": [-0.32, 0.26, 10.5, 10.9, 11.2], "optB88-vdW": [-0.31, 0.33, 9.7, 10.2, 10.6], "RPBE": [-0.31, 0.16, 11.5, 11.7, 11.9], "bonds_at_the_saddle": "Si–H 1.89 Å", "log10_prefactor": 13.1}, {"step": "SiCH3* → CH3* + Si*", "times": "4", "rev-vdW-DF2": [0.54, 1.45, -2.9, -0.2, 1.6], "r²SCAN+rVV10": [0.59, 1.62, -4.6, -1.7, 0.4], "optB88-vdW": [0.63, 1.51, -3.5, -0.8, 1.2], "RPBE": [0.7, 1.6, -4.5, -1.6, 0.5], "bonds_at_the_saddle": "C–Si 2.22 Å", "log10_prefactor": 12.5}, {"step": "CH3* → CH2* + H*", "times": "4", "rev-vdW-DF2": [-0.02, 0.89, 4.6, 6.1, 7.1], "r²SCAN+rVV10": [-0.08, 0.97, 3.8, 5.4, 6.5], "optB88-vdW": [-0.02, 0.92, 4.4, 5.9, 7.0], "RPBE": [-0.09, 0.92, 4.4, 5.9, 6.9], "bonds_at_the_saddle": "C–H 1.88 Å", "log10_prefactor": 14.0}, {"step": "CH2* → CH* + H*", "times": "4", "rev-vdW-DF2": [-0.2, 0.59, 7.9, 8.8, 9.4], "r²SCAN+rVV10": [-0.19, 0.61, 7.6, 8.6, 9.2], "optB88-vdW": [-0.17, 0.64, 7.3, 8.3, 9.0], "RPBE": [-0.02, 0.67, 7.0, 8.0, 8.8], "bonds_at_the_saddle": "C–H 1.60 Å", "log10_prefactor": 13.9}, {"step": "2 CH* → C2H2*", "times": "2", "rev-vdW-DF2": [-0.11, 1.46, -2.8, -0.1, 1.9], "r²SCAN+rVV10": [-0.1, 1.59, -4.3, -1.3, 0.8], "optB88-vdW": [-0.14, 1.5, -3.2, -0.4, 1.6], "RPBE": [-0.17, 1.45, -2.7, 0.0, 2.0], "bonds_at_the_saddle": "C–C 1.96 Å", "log10_prefactor": 12.8}, {"step": "C2H2* → C2H2(g)", "times": "2", "rev-vdW-DF2": [2.72, 2.72, -10.9, -6.0, -2.6], "r²SCAN+rVV10": [2.94, 2.94, -13.3, -8.0, -4.2], "optB88-vdW": [2.65, 2.65, -10.1, -5.4, -2.0], "RPBE": [2.07, 2.07, -3.9, -0.2, 2.3], "log10_prefactor": 17.9}, {"step": "2 H* → H2*", "times": "10", "note": "Its top is the highest of several saddles.", "rev-vdW-DF2": [1.01, 1.18, 2.1, 4.3, 6.0], "r²SCAN+rVV10": [1.17, 1.29, 0.9, 3.4, 5.2], "optB88-vdW": [0.96, 1.14, 2.5, 4.7, 6.3], "RPBE": [0.86, 1.11, 2.8, 5.0, 6.5], "bonds_at_the_saddle": "H–H 0.76 Å", "log10_prefactor": 14.8}, {"step": "H2* → H2(g)", "times": "10", "rev-vdW-DF2": [0.06, 0.06, 11.4, 11.4, 11.3], "r²SCAN+rVV10": [0.05, 0.05, 11.5, 11.4, 11.4], "optB88-vdW": [0.07, 0.07, 11.3, 11.2, 11.2], "RPBE": [-0.01, 0.0, 12.2, 12.0, 11.8], "log10_prefactor": 11.9}]}]}, "competing_reactions": {"fastest_steps_of_each_reactant_and_ligand": {"MoCl4*": [{"step": "MoCl4* → MoCl3* + Cl*", "rev-vdW-DF2": [-1.36, 0.02, 12.4, 12.5, 12.5], "r²SCAN+rVV10": [-1.41, 0.02, 12.4, 12.5, 12.5], "optB88-vdW": [-1.38, 0.01, 12.6, 12.6, 12.6], "RPBE": [-1.33, 0.01, 12.6, 12.6, 12.7], "bonds_at_the_saddle": "Mo–Cl 2.82 Å", "log10_prefactor": 12.7}, {"step": "MoCl4* + Si* → MoCl3* + SiCl*", "rev-vdW-DF2": [-1.21, 0.79, 5.0, 6.5, 7.5], "r²SCAN+rVV10": [-1.28, 0.94, 3.4, 5.1, 6.4], "optB88-vdW": [-1.3, 0.62, 6.8, 7.9, 8.7], "RPBE": [-1.35, 0.74, 5.5, 6.9, 7.9], "bonds_at_the_saddle": "Mo–Cl 2.60 Å, Cl–Si 2.46 Å", "log10_prefactor": 13.4}, {"step": "MoCl4* + SiH3* → MoCl3* + SiH3Cl*", "rev-vdW-DF2": [-0.49, 1.38, -1.2, 1.3, 3.1], "r²SCAN+rVV10": [-0.57, 1.35, -0.9, 1.6, 3.3], "optB88-vdW": [-0.44, 1.35, -0.9, 1.6, 3.3], "RPBE": [-0.62, 1.28, -0.1, 2.2, 3.8], "bonds_at_the_saddle": "Mo–Cl 2.53 Å, Cl–Si 2.51 Å", "log10_prefactor": 13.5}, {"step": "MoCl4* → MoCl4(g)", "rev-vdW-DF2": [3.63, 3.63, -19.1, -12.5, -7.9], "r²SCAN+rVV10": [3.53, 3.53, -18.0, -11.6, -7.2], "optB88-vdW": [3.48, 3.48, -17.5, -11.2, -6.8], "RPBE": [1.77, 1.77, 0.8, 3.9, 6.0], "log10_prefactor": 19.4}], "SiH3CH3*": [{"step": "SiH3CH3* → SiH2CH3* + H*", "rev-vdW-DF2": [-0.69, 0.02, 12.7, 12.7, 12.7], "r²SCAN+rVV10": [-0.7, 0.03, 12.6, 12.7, 12.7], "optB88-vdW": [-0.73, 0.02, 12.7, 12.7, 12.7], "RPBE": [-0.69, 0.02, 12.8, 12.8, 12.8], "bonds_at_the_saddle": "Si–H 1.95 Å", "log10_prefactor": 12.9}, {"step": "SiH3CH3* → SiH3CH3(g)", "rev-vdW-DF2": [1.25, 1.25, 3.6, 5.8, 7.3], "r²SCAN+rVV10": [1.38, 1.38, 2.2, 4.7, 6.4], "optB88-vdW": [1.15, 1.15, 4.7, 6.8, 8.2], "RPBE": [0.49, 0.49, 11.7, 12.5, 13.0], "log10_prefactor": 16.8}, {"step": "SiH3CH3* → SiH3* + CH3*", "rev-vdW-DF2": [-0.2, 1.77, -5.9, -2.7, -0.4], "r²SCAN+rVV10": [-0.17, 1.87, -7.0, -3.6, -1.2], "optB88-vdW": [-0.23, 1.85, -6.7, -3.4, -1.0], "RPBE": [-0.05, 1.95, -7.8, -4.3, -1.8], "bonds_at_the_saddle": "C–Si 2.32 Å", "log10_prefactor": 12.9}]}, "the_precursor_alone": {"gases_given_off_less_taken_up_per_nm2": {"MoCl4(g)": -4.2, "MoCl3(g)": 1.1, "SiCl2(g)": 0.72, "SiCl4(g)": 0.0061}, "left_on_each_nm2": {"MoCl3*": 3.0, "SiCl2*": 1.3, "Cl*": 0.086}, "doubt": "On a real face they may stay, or react in another way.", "one_of_its_routes": "3/8 Mo5Si3(s) + MoCl4(g) → 5/8 Mo3Si(s) + MoCl3* + 1/2 SiCl2*", "steps": [{"step": "MoCl4(g) → MoCl4*", "values": "as above"}, {"step": "MoCl4* → MoCl3* + Cl*, with no saddle by assumption", "values": "as above"}, {"step": "3/4 Mo5Si3(s) → 5/4 Mo3Si(s) + Si*", "times": "1/2", "reaction_energy_eV": {"rev-vdW-DF2": 0.93, "r²SCAN+rVV10": 1.01, "optB88-vdW": 0.9, "RPBE": 0.94}}, {"step": "Cl* + Si* → SiCl*", "times": "1/2", "values": "as above"}, {"step": "SiCl* + Cl* → SiCl2*", "times": "1/2", "values": "as above"}]}, "by_thermodynamics": {"MoCl4": {"reaction": "Mo5Si3(s) + MoCl4(g) → 2 Mo3Si(s) + SiCl4(g)", "electronic energy, and free energy at 200, 300 and 400 °C with each gas at 1 bar, in eV": {"rev-vdW-DF2": [-1.92, -1.68, -1.63, -1.58], "r²SCAN+rVV10": [-1.75, -1.51, -1.46, -1.41], "optB88-vdW": [-1.85, -1.61, -1.56, -1.51], "RPBE": [-1.47, -1.22, -1.18, -1.13]}}, "SiH3CH3": {"reaction": "3/7 Mo5Si3(s) + SiH3CH3(g) → 8/7 MoSi2(s) + MoC(s) + 3 H2(g)", "electronic energy, and free energy at 200, 300 and 400 °C with each gas at 1 bar, in eV": {"rev-vdW-DF2": [-0.16, -1.35, -1.52, -1.71], "r²SCAN+rVV10": [0.06, -1.12, -1.3, -1.48], "optB88-vdW": [0.1, -1.09, -1.27, -1.45], "RPBE": [0.47, -0.71, -0.89, -1.07]}}}, "decomposition_in_the_gas": {"method": "Single points in Gaussian bases in our DFT code, on PBE0-D3(BJ) structures, for the single steps that a search with the learned potential OrbMol-v2 found likeliest. Saddles have transition-state theory's rates, and bonds that break without one a ceiling, from rejoining at every collision. Surfaces, chains and routes of several steps aren't counted, and can be far faster. Against 5 measured rates of silanes' and aluminium alkyls' eliminations at high pressure, the rates were off by a mean factor of 18.1 in ωB97M-V, 19.8 in PBE0-D3(BJ) and 86.0 in r²SCAN-D4. So ωB97M-V missed our pass mark (tenfold, with differences under 50% off and 85% right in sign). No transition metal's rate was checked, nor the slowing at low pressure. These rates aren't in the simulation.", "MoCl4": {"fastest_at_400_°C": "MoCl4 → MoCl3 + Cl", "log10 of a ceiling on the calculated channels' forward rate per second at 200, 300 and 400 °C": {"ωB97M-V": [-19.1, -13.3, -9.4], "PBE0-D3(BJ)": [-20.2, -14.2, -10.2], "r²SCAN-D4": [-22.6, -16.1, -11.7], "ωB97M(2)": [-20.0, -14.1, -10.0], "CCSD(T)": [-18.8, -13.1, -9.2]}}, "SiH3CH3": {"fastest_at_400_°C": "SiH3CH3 → SiHCH3 + H2", "doubts": ["This molecule is one of the check's. At 915 °C and high pressure, ωB97M-V's rate for single molecules is 1.8 times too slow."], "log10 of the calculated channels' forward rate per second at 200, 300 and 400 °C": {"ωB97M-V": [-14.1, -9.2, -5.7], "PBE0-D3(BJ)": [-12.9, -8.2, -4.9], "r²SCAN-D4": [-12.6, -7.9, -4.7], "ωB97M(2)": [-15.1, -10.0, -6.4], "CCSD(T)": [-14.6, -9.5, -6.0]}}}}, "simulated_growth": {"about": "Simulated every 25 °C. Growth is the metal's atoms a nm² in the last cycle, and counts from 0.15. That deposit may then still be changing, by tenfold or more. What one reactant deposits otherwise is named at about that share, and etching is a net loss of the metal. Such rates assume an endless supply of gas. Self-limited growth needn't be saturated, since the cycle may clear the residues that stop a reactant by itself. A window is where growth is self-limited, the metal's share of the deposit is within 9 at.% of the film's, the precursor doesn't go on depositing with its residues, and no foreign solid is named. One is named only if it's favoured at the end of every dose (in unlimited growth, of the precursor's), among the elements and the incomplete set of compounds, nearly all binary, that were calculated. The face also has to hold over one atom a nm² of each of its foreign elements, even if only in whole ligands, so a solid may be favoured within a window too. Of several, the one that gains most for each of its atoms is named, though another may be more stable. All four functionals put every checked deposition from a halide, a carbonyl or RuO4 too far uphill, by about half of its enthalpy's mean size, so a lack of growth, or etching, may be false even where they agree.", "doubt": "That rate is an upper bound, and the pressure can be several powers of ten off, so any etching, onset or end of growth there is unsure.", "rev-vdW-DF2": {"Mo in a cycle": [0, 0, 0, 0, 0.018, 4.2, 6.2], "Si in a cycle": [0, 0, 0, 0, 0.037, 8.3, 12], "Mo from the precursor alone": [0, 0, 0, 0, 0.0057, 0, 0], "still_changing_in_the_last_cycle": "200 °C", "at_300_°C_where_the_cycles_give_no_growth": {"left_on_each_nm2": {"Si*": 18, "MoCl3*": 3.0}, "most_limiting_step": "MoCl* → Mo* + Cl*, in the dose and purge of MoCl4. Its barrier on the bare face is 1.43 eV. Made ten times faster both ways, it raises the growth a few cycles later from 0.018 to 0.24, the most of 22 tried that pile up no residue. It makes a bare adatom, which real growth may not need."}}, "r²SCAN+rVV10": {"°C": [100, 150, 200, 250, 300, 350, 400], "Mo in a cycle": [0, 0, 0, 0, 0, 0.047, 1.5], "Si in a cycle": [0, 0, 0.015, 0, 0, 0.095, 3.0], "Mo from the precursor alone": [0, 0, 0, 0, 0, 0, 0], "at_350_°C_where_the_cycles_give_no_growth": {"left_on_each_nm2": {"Si*": 18, "MoCl3*": 2.9, "MoCl2*": 0.068, "CH*": 0.066}, "most_limiting_step": "MoCl* → Mo* + Cl*, in the dose and purge of SiH3CH3. Its barrier on the bare face is 1.49 eV. Made ten times faster both ways, it raises the growth a few cycles later from 0.047 to 0.29, the most of 23 tried that pile up no residue. It makes a bare adatom, which real growth may not need."}}, "optB88-vdW": {"°C": [100, 150, 200, 250, 300, 350, 400], "Mo in a cycle": [0, 0, 0, 0, 0.051, 1.0, 9.6], "Si in a cycle": [0, 0, 0.034, 0, 0.1, 2.1, 19], "Mo from the precursor alone": [0, 0, 0, 0, 0, 0, 0], "at_300_°C_where_the_cycles_give_no_growth": {"left_on_each_nm2": {"Si*": 18, "MoCl3*": 2.9, "CHC*": 0.12, "C*": 0.075}, "most_limiting_step": "SiCl* + Cl* → SiCl2*, in the dose and purge of MoCl4. Its barrier on the bare face is 1.10 eV. Made ten times faster both ways, it raises the growth a few cycles later from 0.051 to 0.2, the most of 20 tried that pile up no residue."}}, "RPBE": {"°C": [100, 150, 200, 250, 300, 350, 400], "Mo in a cycle": [0, 0, 0, 0.0063, 0.76, 2.4, 3.1], "Si in a cycle": [0, 0, 0.055, 0.013, 1.5, 4.9, 6.3], "Mo from the precursor alone": [0, 0, 0, 0, 0, 0, -0.093], "at_275_°C_where_the_cycles_give_no_growth": {"left_on_each_nm2": {"Si*": 4.4, "SiCH3*": 3.7, "CH*": 2.5, "MoCl*": 1.3}, "most_limiting_step": "MoCl* → Mo* + Cl*, in the dose and purge of SiH3CH3. Its barrier on the bare face is 1.59 eV. Made ten times faster both ways, it raises the growth a few cycles later from 0.087 to 0.39, the most of 30 tried that pile up no residue. It makes a bare adatom, which real growth may not need."}}, "rev-vdW-DF2, if every adsorbate crowds every other": {"50 to 100 °C": "no growth of Mo5Si3, with solid MoCl2 favoured", "125 to 200 °C": "no growth of Mo5Si3", "225 to 275 °C": "no growth of Mo5Si3, with solid C favoured", "300 to 325 °C": "self-limited growth, off the film's composition, with solid C favoured", "350 to 550 °C": "self-limited growth, off the film's composition", "575 to 650 °C": "self-limited growth, off the film's composition; a dose converts or removes nearly all of the main solid within reach, so the amounts may depend on that assumed depth"}, "rev-vdW-DF2, if a metal atom can join or leave the film with one halogen, as at a kink": {"50 to 200 °C": "no growth of Mo5Si3, with solid C favoured", "225 to 250 °C": "self-limited growth, off the film's composition", "275 to 300 °C": "self-limited growth, off the film's composition, with solid SiC favoured", "325 to 375 °C": "self-limited growth, off the film's composition, with solid C favoured", "400 to 650 °C": "self-limited growth, off the film's composition, with solid C favoured; a dose converts or removes nearly all of the main solid within reach, so the amounts may depend on that assumed depth"}}, "one_simulated_cycle": {"about": "Cycle 4 of rev-vdW-DF2's simulation at 375 °C, on each nm². Only the largest amounts are given.", "doses": [{"dose": "MoCl4", "gases_given_off_less_taken_up": {"SiCl2(g)": 7.0, "MoCl4(g)": -6.3, "MoCl3(g)": 0.99, "C2H2(g)": 0.011, "H2(g)": 0.0065}, "left_after_its_purge": {"MoCl3*": 3.0, "SiCl2*": 2.9, "SiCl*": 0.085, "C*": 0.071}, "change_in_solids": {"MoSi2(s)": 2.6, "Mo5Si3(s)": 0.37}}, {"dose": "SiH3CH3", "gases_given_off_less_taken_up": {"H2(g)": 52, "SiH3CH3(g)": -21, "C2H2(g)": 10, "SiCl2(g)": 3.1, "SiH2Cl2(g)": 0.53, "MoCl4(g)": 0.15, "CH3(g)": 0.07}, "left_after_its_purge": {"Si*": 16, "MoCl3*": 1.6, "Cl*": 0.84, "MoCl2*": 0.54}, "change_in_solids": {"MoSi2(s)": 2.5, "Mo5Si3(s)": -0.37}}]}, "simulated_window_up_to_400_°C": {"rev-vdW-DF2": "none", "r²SCAN+rVV10": "none", "optB88-vdW": "none", "RPBE": "none", "agreement": "No functional has one.", "rev-vdW-DF2, if every adsorbate crowds every other": "none", "rev-vdW-DF2, if a metal atom can join or leave the film with one halogen, as at a kink": "none", "self-limited growth, without the window's other conditions": {"rev-vdW-DF2": "325 to 400 °C", "r²SCAN+rVV10": "375 to 400 °C", "optB88-vdW": "325 to 400 °C", "RPBE": "300 to 400 °C"}}}